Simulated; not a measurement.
{"material": "P6/mmm YCo₅(10-10) on P4/mmm TiAlN₂(001) [rock salt (100)]", "family": "joints between two conductors", "design": {"substrate": "TiAlN2", "film": "YCo5", "fit": 1}, "method": "One abrupt interface between two stoichiometric slabs in vacuum, at 0 K, with the film strained to the substrate. Indices are on the axes of each space group's standard setting. Each crystal was relaxed beforehand in r²SCAN+rVV10 in VASP. The learned potential PET-MAD ranked its faces and endings, and with D3 chose the arrangement, and but for magnetic metals and some other magnets set the film's thinning and inner displacements and each slab's far face, which DFT holds as they are. r²SCAN+rVV10 in our DFT code (PAW, 480 eV, dipole correction) relaxed up to 6 Å on each side of the interface, and the same atoms of each slab alone, for up to three pairs of endings. The values are those of the pair with the highest work of separation less the cost of its two cuts, which is the potential's less what the bare slabs gain in DFT.", "check_against_measurements": {"summary": "The works were compared with published values for 30 pairs. The 6 pairs of solid elements, whose values rest on estimated surface energies, were 0.27 J/m² off (root mean square), but the 24 of a metal on a carbide, nitride or boride, mostly measured as liquid drops and then raised by 28% (the median by which the solid metals' calculated surface energies exceed their liquids' measured surface tensions), were 1.3 J/m² too high on average, and their differences hardly beat predicting none (1.15 against 1.26 J/m²). The work functions of 41 faces, nearly all of elements, were 0.31 eV off, and 0.11 eV too low on average. Works between other compounds, and the distance, are unchecked. About a fifth of the library was added after this comparison: most of its magnets, ordered alloys and semimetals, every crystal of over 24 atoms, and those with Pr, Nd or a noble gas.", "properties": {"work of separation": {"bar": "missed, with an error in a change of 1.18 J/m², against a bar of 0.45 and 1.44 for predicting no change", "least_change_taken_as_resolved": "1.45 J/m²"}, "contact potential": {"bar": "missed, with an error in a change of 0.41 eV, against a bar of 0.30 and 0.82 for predicting no change", "least_change_taken_as_resolved": "0.45 eV"}}}, "warnings": ["r²SCAN often makes a magnetic metal's moments too large, as it may YCo₅'s.", "Under this face, TiAlN₂'s ordered cell has planes with unlike shares of Al and Ti, where a random alloy's are alike. So its bare levels and the values belong to this ordering and ending, and needn't be the alloy's.", "TiAlN₂ is a small ordered cell, which stands for a crystal whose mixed atoms are usually disordered.", "Nothing tests how far the two crystals would react in time, or whether this interface could be grown. Other faces, endings or oxygen contents can give very different values."], "caution": "Some of these results are doubtful; see the notes after them.", "substrate": {"formula": "TiAlN2", "space_group": "P4/mmm", "lattice_lengths_A": [2.923, 2.923, 4.207], "face": "(001)", "cells_in_the_ending": 1, "outer_planes_before_relaxing": "TiN, AlN at 2.1 Å", "on_the_relaxed_bare_face": "each element's outermost atom lies at a depth of 0.0 Å for N, 0.0 Å for Ti and 2.1 Å for Al", "bare_work_function_eV": 1.67}, "film": {"formula": "YCo5", "space_group": "P6/mmm", "lattice_lengths_A": [4.921, 4.921, 3.888], "face": "(10-10)", "cells_in_the_ending": 1, "outer_planes_before_relaxing": "Co, Co₂ at 0.7 Å, Co at 1.4 Å, YCo at 2.8 Å", "on_the_relaxed_bare_face": "each element's outermost atom lies at a depth of 0.0 Å for Co and 2.6 Å for Y", "note": "The lattice lengths are the unstrained crystal's, and the bare levels the strained film's.", "bare_work_function_eV": 4.91}, "fit": "3 cells of YCo₅(10-10) on 7 of TiAlN₂(001), with [1-21-3] along [120], in 59.8 Å² and 138 atoms; the film is strained by +4.8% and −0.6% in the plane and −2.3% along its normal", "values": {"work_of_separation_J_per_m2": 3.17, "shortest_distance_across_A": 1.97, "contact_potential_eV": 3.24}, "standard_errors": {}, "definitions": {"work_of_separation_J_per_m2": "The energy to part the interface into two relaxed slabs, with the film still strained.", "shortest_distance_across_A": "The shortest distance between an atom of the substrate and one of the film.", "contact_potential_eV": "The film's work function less the substrate's, on the bare faces that join."}, "search": ["the learned potential PET-MAD, with D3's dispersion, relaxed 32 placings of 4 pairs of endings, and has a work of separation of 3.11 J/m² for this one", "TiAlN₂ ends, before relaxing and in one cell of its face, in TiN, AlN at 2.1 Å", "YCo₅ ends, before relaxing and in one cell of its face, in Co, Co₂ at 0.7 Å, Co at 1.4 Å, YCo at 2.8 Å", "TiAlN₂'s indices are on its ordered cell's axes, and its (001) is the (100) face of its parent rock salt", "the potential has no spin, and was given Ni in place of Co", "in the search, magnetic YCo₅ kept its bulk's structure throughout"], "other_endings": ["in the same DFT with TiAlN₂ ending in AlN, TiN at 2.1 Å, which ranks 1.08 J/m² behind: contact potential +2.31 eV and work of separation 2.07 J/m², with a bare work function of 2.60 eV for TiAlN₂ and Co–N nearest across (its joined cell's furthest atom, of Al, moved 1.51 Å; less sure, for a rearranged joined cell and the start of a reaction or of mixing)", "in the same DFT with YCo₅ ending in YCo, Co at 1.4 Å, Co₂ at 2.1 Å, Co at 2.8 Å, which ranks 1.41 J/m² behind: contact potential +1.55 eV and work of separation 1.76 J/m², with a bare work function of 3.22 eV for YCo₅ and Co–N nearest across (its joined cell's furthest atom, of Co, moved 0.51 Å)"], "bonding": "shortest distance across 1.97 Å (Co–N, the film's atom first); contacts within 1.17 times their covalent radii and 0.7 Å of both atoms' shortest: Co–N 5.0 per nm² at 1.97–2.04 Å, Co–Ti 31.8 per nm² at 2.08–3.04 Å", "magnetism": ["bulk YCo₅ is ferromagnetic, with 0.5 µB on Y (opposed) and 1.7 to 1.8 µB on Co and 7.8 µB for each formula unit, which came lowest from 10 collinear starts in VASP's r²SCAN before it was relaxed, by 117 meV for each magnetic atom; longer and non-collinear orders weren't tried, and the real crystal's may differ", "in our DFT code's spheres, which differ from VASP's, its magnetic atoms nearest the interface have 1.0 to 1.9 µB on Co, against 2.0 to 2.1 µB on Co at the bare face; inside the slab they have 1.8 µB on Co", "with spins started as in the bulk, the joined cell has 71.1 µB, and its parts 74.7"], "moments_of_the_structures_atoms_bohr_magnetons": [-0.0, -0.0, -0.01, 0.0, 0.0, 0.0, 0.01, -0.0, -0.0, -0.0, -0.19, 0.01, 0.0, 0.0, 0.0, 0.0, 0.0, 0.0, 0.01, -0.0, -0.0, -0.0, -0.17, -0.01, 0.0, 0.0, 0.0, 0.0, 0.0, 0.0, 0.02, -0.0, -0.0, -0.0, -0.15, -0.01, -0.0, 0.0, 0.0, 0.0, 0.0, 0.0, 0.01, -0.0, -0.0, -0.0, -0.17, 0.01, 0.0, 0.0, 0.0, -0.0, 0.0, 0.0, 0.02, -0.0, 0.0, -0.0, -0.15, 0.03, 0.0, 0.0, 0.01, -0.0, 0.0, 0.0, 0.01, -0.0, 0.0, -0.0, -0.12, 0.01, 0.0, 0.0, 0.01, -0.0, 0.0, 0.0, 0.01, -0.0, 0.0, -0.0, -0.12, 0.03, -0.21, 1.98, 1.75, 1.86, 1.86, 1.81, -0.21, 1.89, 1.85, 1.89, 1.87, 1.86, -0.21, 1.91, 1.75, 1.9, 1.93, 1.56, -0.2, 1.99, 1.76, 1.86, 1.86, 1.82, -0.23, 1.89, 1.8, 1.87, 1.89, 1.85, -0.15, 1.99, 1.91, 1.94, 1.89, 1.02, -0.21, 1.98, 1.76, 1.87, 1.87, 1.82, -0.24, 1.9, 1.84, 1.89, 1.9, 1.73, -0.21, 1.9, 1.91, 1.82, 1.82, 1.55], "structure": {"cell_A": [[2.923, 5.847, 0.0], [-8.77, 2.923, 0.0], [0.0, 0.0, 38.4]], "symbols": "Al N Ti N Al N Ti N Al N Ti N Al N Ti N Al N Ti N Al N Ti N Al N Ti N Al N Ti N Al N Ti N Al N Ti N Al N Ti N Al N Ti N Al N Ti N Al N Ti N Al N Ti N Al N Ti N Al N Ti N Al N Ti N Al N Ti N Al N Ti N Al N Ti N Y Co Co Co Co Co Y Co Co Co Co Co Y Co Co Co Co Co Y Co Co Co Co Co Y Co Co Co Co Co Y Co Co Co Co Co Y Co Co Co Co Co Y Co Co Co Co Co Y Co Co Co Co Co", "substrate_atoms": 84, "positions_from_the_learned_potential_A": [[-5.85, 2.93, 7.53], [-4.39, 4.39, 7.44], [-4.39, 4.38, 9.6], [-5.85, 2.92, 9.61], [-5.85, 2.92, 11.69], [-4.39, 4.39, 11.69], [-4.38, 4.38, 13.78], [-5.85, 2.92, 13.74], [-5.86, 2.87, 15.89], [-4.39, 4.39, 15.79], [-4.38, 4.38, 17.85], [-5.85, 2.88, 17.81], [-5.85, 5.85, 7.53], [-4.39, 7.31, 7.44], [-4.39, 7.31, 9.6], [-5.85, 5.85, 9.61], [-5.85, 5.85, 11.69], [-4.39, 7.31, 11.69], [-4.39, 7.31, 13.78], [-5.85, 5.85, 13.75], [-5.85, 5.9, 15.89], [-4.4, 7.32, 15.8], [-4.37, 7.28, 18.39], [-5.84, 5.89, 17.82], [-2.92, 2.93, 7.53], [-1.47, 4.39, 7.44], [-1.46, 4.38, 9.6], [-2.92, 2.92, 9.61], [-2.92, 2.92, 11.69], [-1.46, 4.39, 11.69], [-1.45, 4.39, 13.8], [-2.92, 2.92, 13.75], [-2.91, 2.87, 15.89], [-1.45, 4.39, 15.84], [-1.53, 4.37, 18.04], [-2.93, 2.88, 17.82], [-2.92, 5.85, 7.53], [-1.47, 7.31, 7.44], [-1.46, 7.31, 9.6], [-2.92, 5.85, 9.61], [-2.92, 5.85, 11.69], [-1.46, 7.31, 11.69], [-1.45, 7.3, 13.78], [-2.92, 5.85, 13.74], [-2.9, 5.9, 15.89], [-1.45, 7.3, 15.8], [-4.4, 1.49, 18.38], [-2.92, 5.89, 17.8], [-0.0, 0.0, 7.53], [-7.31, 4.39, 7.44], [-7.31, 4.38, 9.6], [2.92, 5.85, 9.61], [0.0, 0.0, 11.69], [-7.31, 4.39, 11.69], [-7.31, 4.38, 13.8], [-0.0, 0.0, 13.72], [-5.85, 8.76, 15.97], [-7.31, 4.38, 15.84], [-7.23, 4.4, 18.04], [-5.83, 8.76, 17.93], [-0.0, 2.93, 7.53], [1.46, 4.39, 7.44], [1.46, 4.38, 9.6], [-0.0, 2.92, 9.61], [-0.0, 2.92, 11.69], [1.46, 4.39, 11.69], [1.46, 4.4, 13.79], [0.0, 2.92, 13.75], [0.0, 2.92, 15.91], [1.46, 4.41, 15.84], [1.44, 4.36, 18.24], [0.0, 2.92, 17.83], [-0.0, 5.85, 7.53], [-1.47, 1.46, 7.44], [-1.46, 1.46, 9.6], [-0.0, 5.85, 9.61], [-0.0, 5.85, 11.69], [-1.46, 1.46, 11.69], [-1.46, 1.45, 13.79], [0.0, 5.84, 13.72], [0.0, 5.86, 15.97], [-1.46, 1.43, 15.85], [-1.44, 1.48, 18.24], [-0.02, 5.86, 17.93], [-0.5, 5.38, 30.96], [-1.96, 2.45, 30.96], [-0.01, 2.94, 29.57], [-2.2, 3.67, 28.88], [-2.69, 6.11, 28.88], [-0.5, 5.38, 28.18], [-0.01, 2.94, 26.79], [-2.45, 4.89, 26.79], [-0.5, 5.38, 25.41], [-2.69, 6.11, 24.71], [-2.2, 3.67, 24.71], [-3.91, 1.97, 24.02], [-0.5, 5.38, 22.63], [-1.96, 2.45, 22.63], [-0.01, 2.94, 21.24], [-2.2, 3.67, 20.55], [-2.69, 6.11, 20.55], [-0.5, 5.38, 19.86], [-4.4, 4.4, 30.96], [-2.93, 7.33, 30.96], [-3.91, 1.97, 29.57], [-6.1, 2.7, 28.88], [-6.59, 5.13, 28.88], [-4.4, 4.4, 28.18], [-3.91, 1.97, 26.79], [-6.35, 3.91, 26.79], [-4.4, 4.4, 25.41], [-6.59, 5.13, 24.71], [-6.1, 2.7, 24.71], [-4.88, 6.84, 24.02], [-4.4, 4.4, 22.63], [-2.93, 7.33, 22.63], [-3.91, 1.97, 21.24], [-6.1, 2.7, 20.55], [-6.59, 5.13, 20.55], [-4.4, 4.4, 19.86], [-8.29, 3.43, 30.96], [-6.83, 6.35, 30.96], [-4.88, 6.84, 29.57], [1.69, 4.65, 28.88], [-1.72, 1.23, 28.88], [-8.29, 3.43, 28.18], [-4.88, 6.84, 26.79], [1.45, 5.86, 26.79], [-8.29, 3.43, 25.41], [-1.72, 1.23, 24.71], [1.69, 4.65, 24.71], [-0.01, 2.94, 24.02], [-8.29, 3.43, 22.63], [-6.83, 6.35, 22.63], [-4.88, 6.84, 21.24], [1.69, 4.65, 20.55], [-1.72, 1.23, 20.55], [-8.29, 3.43, 19.86]], "relaxed_positions_A": [[-5.85, 2.93, 7.53], [-4.39, 4.39, 7.44], [-4.39, 4.38, 9.6], [-5.85, 2.92, 9.61], [-5.85, 2.92, 11.69], [-4.39, 4.39, 11.69], [-4.39, 4.39, 13.8], [-5.85, 2.92, 13.75], [-5.84, 2.91, 15.94], [-4.39, 4.39, 15.82], [-4.39, 4.39, 18.22], [-5.85, 2.91, 17.85], [-5.85, 5.85, 7.53], [-4.39, 7.31, 7.44], [-4.39, 7.31, 9.6], [-5.85, 5.85, 9.61], [-5.85, 5.85, 11.69], [-4.39, 7.31, 11.69], [-4.39, 7.31, 13.8], [-5.85, 5.85, 13.75], [-5.84, 5.85, 15.94], [-4.39, 7.32, 15.84], [-4.38, 7.28, 18.26], [-5.84, 5.87, 17.85], [-2.92, 2.93, 7.53], [-1.47, 4.39, 7.44], [-1.46, 4.38, 9.6], [-2.92, 2.92, 9.61], [-2.92, 2.92, 11.69], [-1.46, 4.39, 11.69], [-1.46, 4.38, 13.8], [-2.92, 2.92, 13.75], [-2.94, 2.92, 15.94], [-1.46, 4.38, 15.86], [-1.51, 4.39, 18.16], [-2.93, 2.9, 17.85], [-2.92, 5.85, 7.53], [-1.47, 7.31, 7.44], [-1.46, 7.31, 9.6], [-2.92, 5.85, 9.61], [-2.92, 5.85, 11.69], [-1.46, 7.31, 11.69], [-1.46, 7.31, 13.8], [-2.92, 5.85, 13.75], [-2.93, 5.86, 15.94], [-1.46, 7.3, 15.84], [-4.4, 1.49, 18.25], [-2.93, 5.86, 17.85], [-0.0, 0.0, 7.53], [-7.31, 4.39, 7.44], [-7.31, 4.38, 9.6], [2.92, 5.85, 9.61], [0.0, 0.0, 11.69], [-7.31, 4.39, 11.69], [-7.31, 4.39, 13.8], [-0.0, 0.0, 13.75], [-5.84, 8.77, 15.97], [-7.32, 4.39, 15.86], [-7.26, 4.38, 18.16], [-5.84, 8.77, 17.9], [-0.0, 2.93, 7.53], [1.46, 4.39, 7.44], [1.46, 4.38, 9.6], [-0.0, 2.92, 9.61], [0.0, 2.92, 11.69], [1.46, 4.39, 11.69], [1.46, 4.39, 13.8], [-0.0, 2.92, 13.75], [-0.0, 2.92, 15.96], [1.45, 4.4, 15.86], [1.47, 4.37, 18.22], [-0.0, 2.92, 17.9], [-0.0, 5.85, 7.53], [-1.47, 1.46, 7.44], [-1.46, 1.46, 9.6], [-0.0, 5.85, 9.61], [0.0, 5.85, 11.69], [-1.46, 1.46, 11.69], [-1.46, 1.46, 13.8], [0.0, 5.85, 13.75], [-0.01, 5.85, 15.96], [-1.46, 1.45, 15.86], [-1.48, 1.48, 18.22], [-0.01, 5.84, 17.89], [-0.49, 5.38, 31.01], [-1.95, 2.46, 31.01], [-0.01, 2.94, 29.62], [-2.2, 3.67, 28.93], [-2.69, 6.11, 28.93], [-0.49, 5.38, 28.24], [-0.01, 2.94, 26.85], [-2.44, 4.89, 26.85], [-0.49, 5.38, 25.46], [-2.69, 6.12, 24.72], [-2.2, 3.67, 24.8], [-3.92, 1.88, 24.07], [-0.57, 5.22, 22.59], [-1.99, 2.47, 22.73], [-0.01, 2.93, 19.94], [-2.13, 3.68, 20.66], [-2.64, 6.08, 20.42], [-0.26, 5.72, 19.85], [-4.39, 4.4, 31.01], [-2.93, 7.33, 31.01], [-3.9, 1.97, 29.62], [-6.1, 2.7, 28.93], [-6.58, 5.14, 28.93], [-4.39, 4.4, 28.24], [-3.9, 1.97, 26.85], [-6.34, 3.92, 26.85], [-4.39, 4.4, 25.46], [-6.59, 5.12, 24.8], [-6.1, 2.67, 24.73], [-4.87, 6.9, 24.06], [-4.39, 4.38, 22.76], [-2.94, 7.32, 22.53], [-3.91, 1.94, 20.98], [-6.14, 2.7, 20.43], [-6.66, 5.09, 20.67], [-4.4, 4.4, 20.3], [-8.29, 3.43, 31.01], [-6.83, 6.35, 31.01], [-4.88, 6.84, 29.62], [1.7, 4.65, 28.93], [-1.71, 1.24, 28.93], [-8.29, 3.43, 28.24], [-4.88, 6.84, 26.85], [1.46, 5.87, 26.85], [-8.29, 3.43, 25.46], [-1.72, 1.22, 24.76], [1.7, 4.65, 24.75], [-0.01, 2.93, 24.22], [-8.22, 3.56, 22.6], [-6.79, 6.32, 22.73], [-4.87, 6.84, 20.98], [1.63, 4.57, 20.81], [-1.64, 1.28, 20.81], [-8.51, 3.06, 19.85]], "largest_force_eV_per_A": 0.079}, "notes_on_the_results": {"warnings": ["The joined cell has rearranged, moving an atom of Co in YCo₅ by 1.4 Å, and another search could end elsewhere."]}, "run_times": ["structure search with the learned potential PET-MAD and D3 (138 atoms): 220 s on 16 vCPUs (AMD EPYC).", "r²SCAN+rVV10 relaxation of a slab in our DFT code, 9 runs (54 to 138 atoms): 78 to 4,006 s each on 16 vCPUs (AMD EPYC, Intel Xeon).", "r²SCAN+rVV10 single point of a slab in our DFT code, 3 runs (138 atoms): 466 to 848 s each on 60 vCPUs (AMD EPYC).", "r²SCAN+rVV10 single point of a slab in our DFT code, 4 runs (54 to 84 atoms): 72 to 161 s each on 16 vCPUs (AMD EPYC)."]}